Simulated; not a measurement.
{"formula": "BaSr5Au4", "space_group": "C2/m", "property": "electric field gradients and quadrupole couplings", "method": {"name": "r²SCAN", "program": "dft", "known_error": "These runs use's own PAW data, which differ from the ground state's."}, "notes": ["The gradients are for atoms at rest. Vzz is the tensor's principal value of largest size. A coupling is the size of eQVzz/h, for the isotope's tabulated quadrupole moment Q (Stone, IAEA, INDC(NDS)-0833, 2021). A site's number counts its element's sites in the structure's order.", "Spin–orbit coupling is left out, which can move the gradients at and beside Au. In our tests it moved some heavy elements' by next to nothing, and Bi's in Bi₂Se₃ by over half."], "caution": "Some of these results are doubtful; see the notes after them.", "structure": {"cell": {"a": 17.918, "b": 5.474, "c": 7.709, "beta": 114.92}, "sites": [["Ba", "2a", 0, 0, 0], ["Sr", "2c", 0, 0, 0.5], ["Sr", "4i", 0.3355, 0, 0.8217], ["Sr", "4i", 0.3345, 0, 0.3436], ["Au", "4i", 0.1691, 0, 0.4237], ["Au", "4i", 0.4935, 0, 0.2526]], "relaxed_in": "r²SCAN", "starting_structure": "a calculated one from the Alexandria database"}, "values": {"sites": {"Ba": {"Vzz_1e21_V_per_m2": 6.05, "asymmetry": 0.06, "isotope": "137Ba", "quadrupole_coupling_size_MHz": 34.5, "highest_NQR_line_MHz": 17.3}, "Sr1": {"Vzz_1e21_V_per_m2": 4.96, "asymmetry": 0.13, "isotope": "87Sr", "quadrupole_coupling_size_MHz": 36.6, "highest_NQR_line_MHz": 6.09}, "Sr2": {"Vzz_1e21_V_per_m2": -3.41, "asymmetry": 0.36, "isotope": "87Sr", "quadrupole_coupling_size_MHz": 25.2, "highest_NQR_line_MHz": 4.15}, "Sr3": {"Vzz_1e21_V_per_m2": -3.56, "asymmetry": 0.71, "isotope": "87Sr", "quadrupole_coupling_size_MHz": 26.3, "highest_NQR_line_MHz": 4.2}, "Au1": {"Vzz_1e21_V_per_m2": 4.94, "asymmetry": 0.55, "Vzz_axis": "at 18° to its shortest bond (to Sr)", "isotope": "197Au", "quadrupole_coupling_size_MHz": 65.3, "highest_NQR_line_MHz": 34.3}, "Au2": {"Vzz_1e21_V_per_m2": -6.13, "asymmetry": 0.89, "Vzz_axis": "towards a neighbouring Sr", "isotope": "197Au", "quadrupole_coupling_size_MHz": 81.1, "highest_NQR_line_MHz": 45.6}}}, "ground_state": {"method": "r²SCAN", "program": "dft", "energy_above_hull_meV_per_atom": 81, "magnetic_order": "none"}, "notes_on_the_results": {"notes": ["By Löwdin's projections in the DFT code, Au1's d orbitals hold 9.69 electrons, and dxy + dx²−y² − (dxz + dyz)/2 − dz² is 0.00, with z along the axis of Vzz; Au2's d orbitals hold 9.70 electrons, and dxy + dx²−y² − (dxz + dyz)/2 − dz² is 0.00, with z along the axis of Vzz. These counts move charge from anions to cations, so they compare only between sites with like neighbours, and to about 0.03 electron. A positive imbalance makes Vzz more positive, but uneven p orbitals, which aren't counted, often outweigh it.", "The gradient at Au1 and Au2 is less sure than the known error says. Those of linear gold(I) were 11 to 38% too small, and those of square-planar gold(III) up to 1.9 mm/s off, most of all where the measured one is near zero.", "At Ba, Sr1, Sr2 and Sr3, a coarser mesh of k-points may change the gradient by up to a quarter, or by 0.04 × 10²¹ V/m² where it is small.", "Where the asymmetry is near 1, Vzz's sign and axis say little."]}, "run_times": {"this_property": ["r²SCAN single point with electric field gradients (10 atoms, 1,125 k-points): 98 s on 16 vCPUs (Intel Xeon).", "r²SCAN single point with electric field gradients on a coarser k-mesh as a check (10 atoms, 560 k-points): 3.2 min on 4 vCPUs (Intel Xeon).", "r²SCAN single point (10 atoms, 243 k-points): 10 s on 16 vCPUs (AMD EPYC).", "Together these used 42 vCPU-minutes."]}}